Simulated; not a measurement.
{"formula": "Sr2AgAu4Al3", "space_group": "P-4m2", "property": "Mössbauer parameters", "of": {"nucleus": "197Au"}, "method": {"name": "r²SCAN", "program": "dft", "known_error": "Those of linear gold(I) were 11 to 38% too small, and those of square-planar gold(III) up to 1.9 mm/s off, most of all where the measured one is near zero."}, "notes": ["Spin–orbit coupling is left out, which can move the gradients at and beside Au. In our tests it moved some heavy elements' by next to nothing, and Bi's in Bi₂Se₃ by over half.", "The line was fitted to shifts from −1.47 to +2.45 mm/s, so one outside that range may be further off."], "caution": "Some of these results are doubtful; see the notes after them.", "structure": {"cell": {"a": 4.509, "c": 10.712}, "sites": [["Sr", "2g", 0, 0.5, 0.2501], ["Ag", "1a", 0, 0, 0], ["Au", "1c", 0.5, 0.5, 0.5], ["Au", "1d", 0, 0, 0.5], ["Au", "2g", 0, 0.5, 0.8554], ["Al", "1b", 0.5, 0.5, 0], ["Al", "2g", 0, 0.5, 0.6187]], "relaxed_in": "r²SCAN", "starting_structure": "a calculated one from the Alexandria database"}, "values": {"sites": {"Au1": {"isomer_shift_mm_per_s": null, "quadrupole_splitting_mm_per_s": 0.64, "Vzz_1e21_V_per_m2": 5.99, "asymmetry": 0, "Vzz_axis": "along c"}, "Au2": {"isomer_shift_mm_per_s": null, "quadrupole_splitting_mm_per_s": 0.24, "Vzz_1e21_V_per_m2": 2.22, "asymmetry": 0, "Vzz_axis": "along c"}, "Au3": {"isomer_shift_mm_per_s": null, "quadrupole_splitting_mm_per_s": 1.47, "Vzz_1e21_V_per_m2": 13.4, "asymmetry": 0.46, "Vzz_axis": "at right angles to c"}}}, "ground_state": {"method": "r²SCAN", "program": "dft", "energy_above_hull_meV_per_atom": 45, "magnetic_order": "none"}, "notes_on_the_results": {"notes": ["The parameters are for atoms at rest. Velocities are for the γ ray of 77.3 keV. The splitting has the sign of eQVzz, for the ground level's tabulated quadrupole moment Q of +547 mb (Stone, IAEA, INDC(NDS)-0833, 2021). A site's number counts its element's sites in the structure's order.", "At Au1 the isomer shift comes out as +4.68 mm/s.", "At Au1, a coarser mesh of k-points changes the quadrupole splitting by 0.08 mm/s.", "At Au2 the isomer shift comes out as +4.61 mm/s.", "At Au2, a coarser mesh of k-points changes the quadrupole splitting by 0.06 mm/s.", "At Au3 the isomer shift comes out as +5.27 mm/s.", "By Löwdin's projections in the DFT code, Au1's d orbitals hold 9.61 electrons, and dxy + dx²−y² − (dxz + dyz)/2 − dz² is −0.01, with z along the axis of Vzz; Au2's d orbitals hold 9.61 electrons, and dxy + dx²−y² − (dxz + dyz)/2 − dz² is 0.00, with z along the axis of Vzz; Au3's d orbitals hold 9.64 electrons, and dxy + dx²−y² − (dxz + dyz)/2 − dz² is −0.05, with z along the axis of Vzz. These counts move charge from anions to cations, so they compare only between sites with like neighbours, and to about 0.03 electron. A positive imbalance makes Vzz more positive, but uneven p orbitals, which aren't counted, often outweigh it.", "The isomer shift is against a source in Pt, from the density at the nucleus by a straight line that is fitted to the measured shifts of 12 sites. It misses those by nearly a fifth of their range, so the shift isn't given as a value."]}, "run_times": {"this_property": ["r²SCAN single point with electric field gradients (10 atoms, 1,800 k-points): 2.5 min on 4 vCPUs (Intel Xeon).", "r²SCAN single point with electric field gradients on a coarser k-mesh as a check (10 atoms, 800 k-points): 74 s on 4 vCPUs (Intel Xeon).", "r²SCAN single point (10 atoms, 384 k-points): 35 s on 4 vCPUs (AMD EPYC).", "Together these used 17 vCPU-minutes."]}}